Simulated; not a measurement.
{"formula": "WMo3Te2Se2S4", "space_group": "P3m1", "property": "Bader charges", "method": {"name": "r²SCAN+rVV10, with Bader's analysis of the density", "program": "our DFT code", "known_error": "In our tests on over 100 crystals, our DFT code's and VASP's mean charges of an element differed by 0.01 e in the median, and by about 0.3 e at most, in perchlorates, where our DFT code's match a calculation with all the electrons."}, "notes": ["Sites are numbered by element in the order of the structure's list, and are given only where an element's atoms differ by 0.05 e or more.", "A Bader charge is not an oxidation state: in a salt it's usually smaller, and in an alloy it also counts how the atoms share the space.", "Our own script averages the atoms' charges, and gives any maximum of the density on a bond between two like atoms of a non-metal or metalloid to those atoms.", "Electrons between the atoms, as in an electride, count as an atom's unless the density has a maximum there.", "The values leave out spin–orbit coupling."], "caution": "The crystal's structure or ground state is in some doubt; see the notes after the results.", "structure": {"cell": {"a": 3.286, "c": 26.181}, "sites": [["W", "1a", 0, 0, 0], ["Mo", "1a", 0, 0, 0.5088], ["Mo", "1b", "1/3", "2/3", 0.243], ["Mo", "1b", "1/3", "2/3", 0.7654], ["Te", "1b", "1/3", "2/3", 0.4363], ["Te", "1b", "1/3", "2/3", 0.5814], ["Se", "1a", 0, 0, 0.1794], ["Se", "1a", 0, 0, 0.3065], ["S", "1a", 0, 0, 0.7073], ["S", "1a", 0, 0, 0.8235], ["S", "1b", "1/3", "2/3", 0.0583], ["S", "1b", "1/3", "2/3", 0.9417]], "relaxed_in": "r²SCAN+rVV10", "starting_structure": "a calculated one from the Alexandria database"}, "values": {"mean_charges_e": {"W": 1.49, "Mo": 0.99, "Te": -0.27, "Se": -0.53, "S": -0.72}, "charges_of_unlike_sites_e": {"Mo1": 0.58, "Mo2": 1.05, "Mo3": 1.35, "S1": -0.7, "S2": -0.68, "S3": -0.75, "S4": -0.74}, "mean_basin_volumes_Å3": {"W": 13.4, "Mo": 13.9, "Te": 26.9, "Se": 23.8, "S": 22.1}}, "ground_state": {"method": "r²SCAN+rVV10", "program": "our DFT code", "energy_above_hull_meV_per_atom": 58, "magnetic_order": "none"}, "notes_on_the_results": {"notes": ["The remaining notes are on the crystal's structure and ground state.", "The crystal's relaxation moved far from the starting structure.", "The ground state's bands, in r²SCAN+rVV10, touch or overlap only slightly, and that functional can close a real gap."]}, "run_times": {"this_property": ["Our DFT code, r²SCAN+rVV10 single point with Bader charges (12 atoms, 450 k-points): 21 s on 16 vCPUs (AMD EPYC)."]}}